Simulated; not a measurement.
{"title": "Next cycle's ligand exchange, on α-cristobalite SiO₂(101) with 4.9 single silanols per nm²: first BCl₃ binds at O–H and loses Cl as HCl; then H₂O replaces the grafted group's Cl with OH, releasing HCl (twice); and in this step AlMe₃ monomer binds at the grafted group's O–H and loses Me as CH₄", "sort": "next cycle's ligand exchange", "process": "Steps of this sort occur in a precursor's half-cycle of atomic layer deposition. These molecules and this surface are one of many combinations that were calculated for comparison, and need not be a working process.", "equation": "B–O–H* + AlMe₃ → B–O–AlMe₂* + CH₄", "notation": "A star marks what is bound to the surface. The atoms before a grafted atom count the surface's hydrogens that its ligands have taken, and it may be bonded to more. Me is methyl. AlMe₃ arrives as a monomer. Such compounds can form dimers or chains, and the energies leave out what it takes to part those.", "surface": "α-cristobalite SiO₂(101) with 4.9 single silanols per nm², carrying the product of O–H* + BCl₃ → O–BCl₂* + HCl, and then of O–BCl₂* + H₂O → O–BCl(OH)* + HCl, and then of O–BCl(OH)* + H₂O → O–B(OH)₂* + HCl. Its B atom is bonded to one O of the face's own", "molecules": ["BCl₃, boron trichloride", "H₂O, water", "AlMe₃, trimethylaluminium (TMA)", "CH₄, methane"], "series": [{"series": "on α-cristobalite SiO₂(101) with 4.9 single silanols per nm²: first BCl₃ binds at O–H and loses Cl as HCl; then H₂O replaces the grafted group's Cl with OH, releasing HCl (twice); and in this step MMe₃ binds at the grafted group's O–H and loses Me as CH₄", "what_changes": "the central atom M", "here": "Al (monomer)"}, {"series": "on α-cristobalite SiO₂(101) with 4.9 single silanols per nm², at a grafted M–OH: AlMe₃ monomer binds at O–H and loses Me as CH₄", "what_changes": "the hydroxide or amide that is grafted beneath", "here": "B(OH)₂"}], "method": {"slab": "The slab was cut from the bulk crystal, with two sheets of tetrahedra. Its lowest layers are held at the bulk's places, and their cut bonds are capped with H. Its top was annealed with the learned potential PET-MAD-S 1.6, and r²SCAN+rVV10 then chose among several forms. The cell has r²SCAN+rVV10's own lattice constants. For this record DFT relaxed all but the 40 held atoms of the slab's 116 (BSi₃₂H₁₇O₆₆), in a periodic cell of 12.86 by 12.86 Å at 99° (1.63 nm²) that is 27.5 Å high. Any DFT that went into making the slab beforehand, as for its lattice constants, was done in our DFT code, another plane-wave PAW code.", "dft": "Plane-wave PAW DFT in VASP 6.6.1, with a cutoff of 500 eV, the Γ point alone, Gaussian smearing of 0.01 eV and a dipole correction. Each gas is one molecule in a box, at the same cutoff. The PAW datasets are VASP's Al, B_GW, C_GW_new, H_GW, O_GW_new and Si, whose projectors are applied in real space on slabs. Structures were converged on r²SCAN+rVV10's own forces, to 0.03 eV/Å unless a doubt says otherwise, by our optimiser, in which a learned potential only chooses the next point. Each energy is then a single point from a fresh start, with its total moment held at a whole number. Where a closed shell on a slab had orbitals that polarise easily, or a narrow gap, a start with opposed moments was tried too, and a triplet if that won, if the gap was narrow or, in r²SCAN+rVV10, if one atom had filled and empty levels close together. A molecule with a small gap was tried at other total moments. Other methods began from r²SCAN+rVV10's moments, and on a slab kept an open shell's total. The lowest state is given, and that search can miss a lower one. The values in HSE06-D3(BJ), rev-vdW-DF2 and RPBE are such single points on r²SCAN+rVV10's structures, and not those methods' own minima or saddles. RPBE has no dispersion term, so can put a state that dispersion binds, as it does a large adsorbed molecule, far too high. Short launches in RPBE start each run, seed its spins, and print the charges of r²SCAN+rVV10's orbitals, which they then hold still. Their energies and forces, of which VASP can warn, aren't used.", "search": "Paths were searched with the potential PET-MAD (PET-MAD-S 1.6, learned from r²SCAN without spin), with D3(BJ) added. From 6 choices of reacting atoms it relaxed 224 poses with the bonds half made, tried to climb from 32 of them to saddles, and drove the bonds from 20 other starts, and found 40 paths, repeats included. The choices were of these sorts: at an OH bonded to one B, with that group's own hydrogen; at an OH bonded to one B, with the proton of a neighbour, an OH bonded to one B. A second learned potential made 167 further searches for saddles and relaxed 200 poses of the adsorbed gas. The path that is given began as the second potential's proposal. 9 of the lowest paths were then tried in DFT. The record gives one that runs downhill from the gas if there is one, and otherwise the lowest, preferring those without side reactions. Each saddle has a negative curvature in DFT, and was followed down on both sides. A lower path, or another reaction altogether, may exist. Any barrier between the gas and the path's start wasn't searched for in DFT.", "zero_point_terms": "They are harmonic, from the vibrations of 20 atoms at and around the reacting bonds, with all the others held. Each is for r²SCAN+rVV10's own states, and needn't suit a method whose value is between others. DFT's are from central differences of 0.03 Å, which soften the turning of an X–H, so that a free H₂'s or HF's reads up to about 200i cm⁻¹. "}, "known_errors": ["This sort of step missed our check against measurements. Against 4 measured apparent activation energies, of silanes with silica's OH and of water with Al–CH₃, with zero-point terms added, r²SCAN+rVV10 was off by 0.27 eV on average (31% of their mean size), and too low in 2. On the same structures the error was 0.26 eV (30%) in HSE06-D3(BJ), 0.28 eV (33%) in rev-vdW-DF2, 0.48 eV (56%) in RPBE. Of 5 differences over 0.3 eV between those cases, r²SCAN+rVV10 had the right sign in 3, and was off by 0.45 eV (55%) on average. One reference was measured in supercritical CO₂, and one is our slope through two measured rates. No barrier of a metal precursor, or on a nitride, was checked. As a rough test of energies, one molecule's ligand exchanges in r²SCAN+rVV10 released this share of a whole cycle's measured heat, which includes the film's condensation: 72% for Al₂O₃. These checks, and any counts of repeated searches, are from calculations in our DFT code, another code. On our DFT code's structures for 81 cases, VASP's barriers and energies differed from that code's by a mean 0.016 eV in r²SCAN+rVV10 (1.4% of their mean size), by 0.009 eV or less in HSE06-D3(BJ) and RPBE (under 1%), and by 0.031 eV in rev-vdW-DF2 (3%). In the 38 quickest of 64 cases that were repeated whole, r²SCAN+rVV10's values differed by a median 0.013 eV (1%). But three of those searches ended with another path or site, and had values up to fourfold, or 1.5 eV, apart.", "In 97 random steps of this kind, searched with one potential, a second search with twice the tries found a path more than 0.1 eV lower, or one with no barrier, in 16, where barriers averaged 0.9 eV. Three slower ones hadn't ended, and neither search can find a mechanism that wasn't among its routes.", "In our DFT code, a finer k-mesh moved barriers and reaction energies by under 0.01 eV on average (under 1%), and by 0.17 eV at most.", "Energies are electronic ones, extrapolated to no smearing, with no zero-point, thermal or entropy terms and no spin–orbit coupling. They hold for this slab and coverage, and the slab's size wasn't varied for this case."], "doubts": ["Some of these results are doubtful; see the notes after them."], "reacting_bonds": {"site_and_mechanism": "at an OH bonded to one B, with the proton of a neighbour, an OH bonded to one B", "bonds_to_form": ["H116–C118", "Al117–O112"], "bonds_to_break": ["O115–H116", "Al117–C118"], "pairs_that_the_search_drew_together": ["H114–O115"], "bonds_free_to_break_or_stay": ["O112–H114"]}, "outcome": "One saddle was found on the path.", "values": [{"quantity": "barrier", "definition": "The energy of the saddle less that of the adsorbed complex. The path itself starts 0.18 eV above the latter, and no barrier between those two was calculated.", "eV": {"r²SCAN+rVV10": 0.6, "HSE06-D3(BJ)": 0.71, "rev-vdW-DF2": 0.5, "RPBE": 0.36}, "agreement": "The slab's 3 methods with dispersion span 0.21 eV, or 35% of r²SCAN+rVV10's value.", "zero_point_term_to_add_eV": {"r²SCAN+rVV10": -0.11}}, {"quantity": "saddle's energy from the gas", "definition": "The energy of the saddle less that of the reactants apart. It's negative where the saddle lies below the gas's level.", "eV": {"r²SCAN+rVV10": -0.54, "HSE06-D3(BJ)": -0.4, "rev-vdW-DF2": -0.46, "RPBE": 0.18}, "agreement": "The slab's 3 methods with dispersion agree on the sign, and span 0.14 eV, or 26% of r²SCAN+rVV10's value. RPBE, without dispersion, has the opposite sign to r²SCAN+rVV10.", "zero_point_term_to_add_eV": {"r²SCAN+rVV10": -0.05}}, {"quantity": "reverse barrier", "definition": "The energy of the saddle less that of the path's end.", "eV": {"r²SCAN+rVV10": 2.38, "HSE06-D3(BJ)": 2.39, "rev-vdW-DF2": 2.23, "RPBE": 1.83}, "agreement": "The slab's 3 methods with dispersion span 0.16 eV, or 7% of r²SCAN+rVV10's value.", "zero_point_term_to_add_eV": {"r²SCAN+rVV10": -0.14}}, {"quantity": "adsorption energy", "definition": "The energy of the adsorbed complex less that of the reactants apart. It's negative where the gas binds, before it reacts. Only places near the reacting sites were searched.", "eV": {"r²SCAN+rVV10": -1.14, "HSE06-D3(BJ)": -1.12, "rev-vdW-DF2": -0.96, "RPBE": -0.17}, "agreement": "The slab's 3 methods with dispersion agree on the sign, and span 0.18 eV, or 16% of r²SCAN+rVV10's value. RPBE, without dispersion, has the same sign as r²SCAN+rVV10.", "zero_point_term_to_add_eV": {"r²SCAN+rVV10": 0.06}}, {"quantity": "reaction energy", "definition": "The energy of the products apart less that of the reactants apart. It's negative where the step releases energy. The surface after was relaxed from this path's end, and may not be in its lowest form.", "eV": {"r²SCAN+rVV10": -2.74, "HSE06-D3(BJ)": -2.6, "rev-vdW-DF2": -2.52, "RPBE": -1.79}, "agreement": "The slab's 3 methods with dispersion agree on the sign, and span 0.22 eV, or 8% of r²SCAN+rVV10's value. RPBE, without dispersion, has the same sign as r²SCAN+rVV10.", "zero_point_term_to_add_eV": {"r²SCAN+rVV10": 0.06}}, {"quantity": "reaction energy before anything leaves", "definition": "The energy of the path's end less that of the reactants apart.", "eV": {"r²SCAN+rVV10": -2.92, "HSE06-D3(BJ)": -2.79, "rev-vdW-DF2": -2.68, "RPBE": -1.65}, "agreement": "The slab's 3 methods with dispersion agree on the sign, and span 0.24 eV, or 8% of r²SCAN+rVV10's value. RPBE, without dispersion, has the same sign as r²SCAN+rVV10.", "zero_point_term_to_add_eV": {"r²SCAN+rVV10": 0.08}}, {"quantity": "desorption energy of what leaves", "definition": "The energy of the products apart less that of the path's end. It includes the surface's relaxation afterwards, and no barrier to it was searched for.", "eV": {"r²SCAN+rVV10": 0.19, "HSE06-D3(BJ)": 0.19, "rev-vdW-DF2": 0.16, "RPBE": -0.14}, "agreement": "The slab's 3 methods with dispersion agree on the sign, and span 0.03 eV, or 16% of r²SCAN+rVV10's value. RPBE, without dispersion, has the opposite sign to r²SCAN+rVV10.", "zero_point_term_to_add_eV": {"r²SCAN+rVV10": -0.02}}], "rate_constants": {"about": "log₁₀ of rates in s⁻¹ over one saddle at one site, by harmonic transition-state theory. Each takes its method's energies, and r²SCAN+rVV10's quantum vibrations of the atoms that the zero-point terms cover, with those under 50 cm⁻¹ raised to that. The spread is that of the methods with dispersion. It isn't the whole error, since tunnelling, other paths, anharmonic motion and the other atoms' entropy are left out. None is given where a barrier is too low for the theory, or from a molecule that the method binds by under 3kT. They haven't been checked against measurements, and aren't rates of growth or etching.", "tables": [{"of": "From the gas over the saddle. It's for a free site and an ideal gas at 1 Torr, and holds while adsorbed molecules mostly desorb again. None is given where they would mostly fill the site.", "rates": [{"celsius": 300, "log10_per_second": {"r²SCAN+rVV10": null, "HSE06-D3(BJ)": 4.0, "rev-vdW-DF2": 4.5, "RPBE": -1.2}}, {"celsius": 400, "log10_per_second": {"r²SCAN+rVV10": 4.5, "HSE06-D3(BJ)": 3.4, "rev-vdW-DF2": 3.8, "RPBE": -1.0}, "spread_in_decades": 1.1}]}, {"of": "From the adsorbed complex over the saddle. The molecule can desorb instead, so this doesn't rank gases by how readily they react.", "rates": [{"celsius": 100, "log10_per_second": {"r²SCAN+rVV10": 6.5, "HSE06-D3(BJ)": 5.0, "rev-vdW-DF2": 7.8, "RPBE": 9.8}, "spread_in_decades": 2.8}, {"celsius": 200, "log10_per_second": {"r²SCAN+rVV10": 7.9, "HSE06-D3(BJ)": 6.7, "rev-vdW-DF2": 8.9, "RPBE": null}, "spread_in_decades": 2.2}, {"celsius": 300, "log10_per_second": {"r²SCAN+rVV10": 8.8, "HSE06-D3(BJ)": 7.8, "rev-vdW-DF2": 9.7, "RPBE": null}, "spread_in_decades": 1.9}, {"celsius": 400, "log10_per_second": {"r²SCAN+rVV10": 9.5, "HSE06-D3(BJ)": 8.6, "rev-vdW-DF2": 10.2, "RPBE": null}, "spread_in_decades": 1.6}]}, {"of": "Backwards from the path's end over the saddle. The molecule can desorb instead, so this doesn't rank gases by how readily they react.", "rates": [{"celsius": 100, "log10_per_second": {"r²SCAN+rVV10": -18.6, "HSE06-D3(BJ)": -18.7, "rev-vdW-DF2": -16.5, "RPBE": null}, "spread_in_decades": 2.2}, {"celsius": 200, "log10_per_second": {"r²SCAN+rVV10": -12.2, "HSE06-D3(BJ)": -12.3, "rev-vdW-DF2": -10.6, "RPBE": null}, "spread_in_decades": 1.7}, {"celsius": 300, "log10_per_second": {"r²SCAN+rVV10": -8.0, "HSE06-D3(BJ)": -8.1, "rev-vdW-DF2": null, "RPBE": null}}]}]}, "notes": ["A separate search over sites and conformers found no product of this equation alone that lies more than 0.05 eV below this path's.", "HSE06-D3(BJ)'s exact exchange is on VASP's coarser grid (PRECFOCK = Fast). "], "states": {"about": "All of these are r²SCAN+rVV10's, unless a key names another method. An atom's number is its place in the cell, and a bonded neighbour is any atom within about 1.3 times the sum of the covalent radii, which at a saddle can be a mere contact. Energies count from the surface before the step, with any arriving gas far away. An imaginary wavenumber is from DFT's curvature along a direction that the optimiser's model gave, so its size is roughly a lower limit. Stiff vibrations are the harmonic ones above 1300 cm⁻¹, of the atoms around the reacting bonds alone. A slab's gap and edges are those of the whole thin slab at its k-points, surface states and underside included, so they aren't the material's own. Where a molecule has no bound empty level, its LUMO is a state of its box. The dipole is the whole cell's, and is positive where its positive end is on top. Bader's charges are from VASP's smooth valence density, in basins that critic2 found, and in tests lay up to 0.23 e from those of our DFT code (about 6% of Si's, and 10% of H's). ", "in_order": [{"state": "the surface before the step", "is": "a minimum", "lengths_Å": {"O115–H116": 0.97, "H114–O115": 2.43, "O112–H114": 0.96}, "stiff_vibrations_per_cm": [1344, 1382, 3552, 3730, 3807], "bonded_neighbours_Å": {"O112": "H114 0.96, B111 1.37", "H114": "O112 0.96", "O115": "H116 0.97, B111 1.37", "H116": "O115 0.97"}, "bader_charges_e": {"O112": -1.44, "H114": 0.67, "O115": -1.46, "H116": 0.68}, "gap_eV": {"r²SCAN+rVV10": 6.63, "HSE06-D3(BJ)": 7.7}, "band_edges_from_the_vacuum_eV": {"r²SCAN+rVV10": {"highest_filled": -8.05, "lowest_empty": -1.42}, "HSE06-D3(BJ)": {"highest_filled": -8.98, "lowest_empty": -1.28}}, "dipole_e_Å": 0.03}, {"state": "the arriving gas", "is": "a molecule of AlC₃H₉", "lengths_Å": {"Al117–C118": 1.95}, "bonded_neighbours_Å": {"Al117": "C122 1.95, C118 1.95, C126 1.95", "C118": "H121 1.09, H120 1.10, H119 1.10, Al117 1.95"}, "bader_charges_e": {"Al117": 2.25, "C118": -0.64}, "homo_lumo_gap_eV": {"r²SCAN+rVV10": 5.73, "HSE06-D3(BJ)": 6.39}}, {"state": "the adsorbed complex", "is": "a minimum off the path, the lowest that was found with the gas whole, which may lie at another site", "energy_eV": -1.14, "lengths_Å": {"Al117–C118": 1.98, "Al117–O105": 1.98, "Al117–Si82": 3.28}, "bonded_neighbours_Å": {"Si82": "O86 1.61, O80 1.61, O58 1.61, O105 1.65", "O105": "H113 1.00, Si82 1.65, Al117 1.98", "Al117": "C126 1.97, C122 1.98, C118 1.98, O105 1.98", "C118": "H119 1.10, H120 1.10, H121 1.10, Al117 1.98"}, "bader_charges_e": {"Si82": 3.25, "O105": -1.59, "Al117": 2.31, "C118": -0.64, "sum over the atoms from the gas": 0.02}, "gap_eV": {"r²SCAN+rVV10": 4.53, "HSE06-D3(BJ)": 5.34}, "dipole_e_Å": -0.25, "other_bonds_since_the_reactants": "O105–Al117 formed"}, {"state": "the path's start", "is": "a minimum", "energy_eV": -0.96, "lengths_Å": {"H116–C118": 2.1, "Al117–O112": 1.98, "O115–H116": 0.97, "Al117–C118": 1.99, "H114–O115": 3.24, "O112–H114": 1.0}}, {"state": "the saddle", "is": "a saddle", "energy_eV": -0.54, "lengths_Å": {"H116–C118": 1.37, "Al117–O112": 1.89, "O115–H116": 1.27, "Al117–C118": 2.13, "H114–O115": 3.21, "O112–H114": 0.99}, "angles_deg": {"O115–H116–C118": 165, "Al117–C118–H116": 74, "C118–Al117–O112": 106, "H114–O112–Al117": 119}, "imaginary_wavenumber_per_cm": 989, "bonded_neighbours_Å": {"O112": "H114 0.99, B111 1.43, Al117 1.89", "H114": "O112 0.99", "O115": "B111 1.33", "H116": "C118 1.37", "Al117": "O112 1.89, C126 1.95, C122 1.95, C118 2.13", "C118": "H121 1.09, H119 1.09, H120 1.10, H116 1.37, Al117 2.13"}, "bader_charges_e": {"O112": -1.53, "H114": 0.69, "O115": -1.46, "H116": 0.44, "Al117": 2.32, "C118": -0.55}, "gap_eV": {"r²SCAN+rVV10": 4.79, "HSE06-D3(BJ)": 5.61}, "dipole_e_Å": -0.11}, {"state": "the path's end", "is": "a minimum", "energy_eV": -2.92, "lengths_Å": {"H116–C118": 1.09, "Al117–O112": 1.95, "O115–H116": 4.23, "Al117–C118": 4.05, "H114–O115": 3.23, "O112–H114": 0.99}, "bonded_neighbours_Å": {"O112": "H114 0.99, B111 1.41, Al117 1.95", "H114": "O112 0.99", "O115": "H113 0.99, B111 1.35", "H116": "C118 1.09", "Al117": "O105 1.79, O112 1.95, C126 1.95, C122 1.95", "C118": "H121 1.09, H120 1.09, H119 1.09, H116 1.09"}, "bader_charges_e": {"O112": -1.53, "H114": 0.7, "O115": -1.51, "H116": 0.0, "Al117": 2.36, "C118": -0.06}, "gap_eV": {"r²SCAN+rVV10": 4.81, "HSE06-D3(BJ)": 5.6}, "dipole_e_Å": -0.12, "other_bonds_since_the_reactants": "O105–Al117 and H113–O115 formed, and O105–H113 parted"}, {"state": "the surface after the step", "is": "a minimum", "lengths_Å": {"Al117–O112": 1.96, "H114–O115": 3.23, "O112–H114": 0.99}, "bonded_neighbours_Å": {"O112": "H114 0.99, B111 1.41, Al117 1.96", "H114": "O112 0.99", "O115": "H113 0.99, B111 1.35", "Al117": "O105 1.79, O112 1.96, C122 1.95, C126 1.95"}, "bader_charges_e": {"O112": -1.54, "H114": 0.7, "O115": -1.51, "Al117": 2.36}, "gap_eV": {"r²SCAN+rVV10": 4.77, "HSE06-D3(BJ)": 5.56}, "band_edges_from_the_vacuum_eV": {"r²SCAN+rVV10": {"highest_filled": -6.38, "lowest_empty": -1.61}, "HSE06-D3(BJ)": {"highest_filled": -7.02, "lowest_empty": -1.45}}, "dipole_e_Å": -0.16, "other_bonds_since_the_reactants": "O105–Al117 and H113–O115 formed, and O105–H113 parted"}, {"state": "the leaving gas", "is": "a molecule of CH₄", "lengths_Å": {"H116–C118": 1.09}, "bonded_neighbours_Å": {"H116": "C118 1.09", "C118": "H119 1.09, H120 1.09, H116 1.09, H121 1.09"}, "bader_charges_e": {"H116": 0.0, "C118": 0.0}, "homo_lumo_gap_eV": {"r²SCAN+rVV10": 9.68, "HSE06-D3(BJ)": 10.15}}]}, "structures": {"about": "Positions in Å of the reacting groups and the atoms that hold them, with the vacuum along +z. The slab is periodic in its plane, so two bonded atoms may be printed a cell apart. The minima and saddles are r²SCAN+rVV10's.", "the path's start": "O105 1.21 14.85 14.27; B111 1.40 11.96 14.98; O112 2.66 12.16 15.53; H113 0.41 14.36 14.48; H114 3.42 11.80 14.99; O115 0.31 12.48 15.58; H116 0.56 12.97 16.39; Al117 3.34 13.38 16.94; C118 1.67 14.13 17.73; H119 1.10 14.83 17.11; H120 2.03 14.74 18.58; H121 0.98 13.42 18.21; C122 4.29 12.09 18.08; H123 3.61 11.39 18.58; H124 4.86 12.59 18.87; H125 5.01 11.49 17.52; C126 4.44 14.61 15.85; H127 5.32 14.11 15.42; H128 3.87 15.06 15.03; H129 4.83 15.45 16.45", "the saddle": "O105 1.25 14.99 14.31; B111 1.20 12.02 14.85; O112 2.45 12.21 15.53; H113 0.64 14.26 14.53; H114 3.26 11.89 15.05; O115 0.17 12.74 15.29; H116 0.60 13.35 16.32; Al117 2.65 13.30 17.06; C118 0.73 14.13 17.44; H119 0.15 14.93 16.96; H120 1.43 14.71 18.07; H121 0.09 13.59 18.14; C122 2.91 12.06 18.55; H123 2.12 11.30 18.59; H124 2.92 12.57 19.52; H125 3.86 11.53 18.47; C126 3.93 14.67 16.53; H127 4.87 14.21 16.18; H128 3.55 15.29 15.72; H129 4.22 15.33 17.36", "the path's end": "O105 1.32 15.03 14.38; B111 1.25 12.11 14.61; O112 2.42 12.68 15.17; H113 0.26 13.73 14.78; H114 3.26 12.22 14.90; O115 0.08 12.76 14.73; H116 -0.27 16.84 15.81; Al117 2.51 14.57 15.63; C118 0.14 17.86 15.76; H119 -0.52 18.56 16.26; H120 0.29 18.15 14.72; H121 1.11 17.85 16.26; C122 1.69 14.68 17.40; H123 0.68 14.24 17.43; H124 1.59 15.72 17.75; H125 2.28 14.16 18.16; C126 4.37 15.06 15.30; H127 5.07 14.44 15.88; H128 4.66 14.98 14.25; H129 4.56 16.10 15.59"}, "notes_on_the_results": {"doubts": ["By the path's end, O105–H113 parted too. The equation doesn't show that, and the energies include it."]}, "run_times": ["search for the lowest product with the learned potential PET-MAD and D3(BJ), 4 runs (116 to 129 atoms): 470 to 541 s each on 16 vCPUs (AMD EPYC, Intel Xeon).", "first guesses at the step's saddles with the learned potential PET-MAD and D3(BJ), 4 runs (116 to 129 atoms): 339 to 577 s each on 16 vCPUs (AMD EPYC).", "relaxations with a learned potential, and not DFT, 5 runs (114 to 129 atoms): 20 to 71 s each on one shared H100.", "checks of the proposed structures with the learned potential PET-MAD and D3(BJ), 5 runs (116 to 129 atoms): 33 to 328 s each on 8 vCPUs (AMD EPYC, Intel Xeon).", "r²SCAN+rVV10 relaxation in VASP, with the learned potential PET-MAD choosing the steps, 26 runs (112 to 129 atoms): 230 to 1,500 s each on 32 vCPUs (AMD EPYC, Intel Xeon).", "r²SCAN+rVV10 single point in VASP, after a rough start in RPBE, 29 runs (112 to 129 atoms): 189 to 1,094 s each on 32 vCPUs (AMD EPYC, Intel Xeon).", "r²SCAN+rVV10 relaxation of a molecule in VASP, with the learned potential PET-MAD choosing the steps, 5 runs (3 to 13 atoms): 88 to 1,055 s each on 8 vCPUs (AMD EPYC, Intel Xeon).", "r²SCAN+rVV10 single point of a molecule in VASP, after a rough start in RPBE, 5 runs (3 to 13 atoms): 86 to 161 s each on 8 vCPUs (AMD EPYC, Intel Xeon).", "search for the step's paths with the learned potential PET-MAD and D3(BJ) (129 atoms): 6,044 s on 16 vCPUs (AMD EPYC).", "searches for saddles and their ends with a learned potential, and not DFT, 3 runs (129 atoms): 50 to 280 s each on one shared H100.", "turning groups about their bonds, with no energies: 3 s on 4 vCPUs (Intel Xeon).", "r²SCAN+rVV10 search for saddles and their ends in VASP, with the learned potential PET-MAD choosing the steps (129 atoms): 14,502 s on 32 vCPUs (AMD EPYC).", "rev-vdW-DF2 single point of a molecule in VASP, after a rough start in RPBE, 2 runs (5 to 13 atoms): 30 to 67 s each on 8 vCPUs (AMD EPYC).", "RPBE single point of a molecule in VASP, after a rough start in RPBE, 2 runs (5 to 13 atoms): 17 to 40 s each on 8 vCPUs (AMD EPYC).", "HSE06-D3(BJ) single point of a molecule in VASP, after a rough start in RPBE, 2 runs (5 to 13 atoms): 24 to 89 s each on 8 vCPUs (AMD EPYC).", "rev-vdW-DF2 single point in VASP, after a rough start in RPBE, 5 runs (116 to 129 atoms): 233 to 272 s each on 16 vCPUs (AMD EPYC).", "RPBE single point in VASP, after a rough start in RPBE, 5 runs (116 to 129 atoms): 150 to 393 s each on 16 vCPUs (AMD EPYC, Intel Xeon).", "HSE06-D3(BJ) single point in VASP, after a rough start in RPBE, 5 runs (116 to 129 atoms): 386 to 601 s each on 32 vCPUs (AMD EPYC).", "r²SCAN+rVV10 force constants by finite differences in VASP, 5 runs (116 to 129 atoms): 4,296 to 12,131 s each on 32 vCPUs (AMD EPYC, Intel Xeon).", "r²SCAN+rVV10 force constants by finite differences in VASP, 2 runs (5 to 13 atoms): 524 to 3,906 s each on 8 vCPUs (AMD EPYC)."]}